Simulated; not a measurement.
{"step": "Mo((CH3)3CN)2Cl2* → Mo((CH3)3CN)2Cl* + Cl*", "covered_by": "Al*, 25 in the cell, or 14.3 a nm²", "face": "Mo(110)", "about": "Part of a network of reactions for the thermal atomic layer deposition of Mo on itself. The slab was cut from the crystal at rev-vdW-DF2's lattice (a = 3.149 Å), and is 6.7 Å thick, with its lowest 50% of atoms held. In rev-vdW-DF2's tests of this slab with Cl, CO and an adatom, a finer k-mesh than the energies' moved an energy of adsorption by up to 0.03 eV (1.5%), a wider cell (where the site was the same) by 0.02 eV (0.8%), and more held layers by 0.02 eV (0.9%), where the percentages are of those energies' mean size. ", "method": "Plane-wave PAW DFT in our DFT code. rev-vdW-DF2 made the structures and vibrations, from starts that learned potentials proposed, and r²SCAN+rVV10, optB88-vdW and RPBE are single points on those structures. optB88-vdW is close kin to rev-vdW-DF2, so their agreement shows little. RPBE has no dispersion, so it binds large fragments too weakly, to the slab and to each other. A star marks what is adsorbed. Energies are electronic, with no zero-point energy unless they say so. PET-MAD ran with D3 dispersion. The slab is Mo100, with its lowest 50 atoms held, in a cell of 1.75 nm² by 27.5 Å, with a dipole correction. Its k-mesh is 2×2 shifted for structures and 3×3 for energies, which are extrapolated from a Gaussian smearing of 0.2 eV. Each energy had a search for lower electronic states. rev-vdW-DF2's also tested for a magnet, and the other methods have spin only where it found one. In a bond or a structure the slab's atoms are marked (s) and the layer's (l), and z is from the slab's highest atom under the layer alone. Atoms count as bonded within 1.22 times the sum of their covalent radii plus 0.1 Å, and hollows of different stacking aren't told apart. Wavenumbers are with the slab held still, so by the reduced mass the stretch of a bond to one of its atoms is too low, by up to about half where that atom is much the lighter. The layer is held still too, so the stretch of a heavy atom's bond to one of its light atoms can be several times too low. The layer serves as the surface. Its atoms stay near their places in the lowest arrangement found in which all touch the slab, and none of the slab's moves by over about 1.8 Å. Each energy is taken against that layer alone. Whatever the equation names is added to the whole layer. Whether such a layer would form, or last at a process's temperature, isn't tested here. Each reactant and product is at its lowest found, in a cell of its own with the whole layer.", "the_layer_alone_in_rev-vdW-DF2": {"copies_by_their_bonds": {"Al to 3 Mo": 25}, "contacts_of_bonding_length_between_copies": {"Al–Al": 75}}, "search": "The learned potential PET-MAD began 18 scans and 40 guesses with the bonds half made, and refined the lowest. DFT tried 3 of its lowest paths, and a lower one may exist. Moves between sites are taken to be faster than the step.", "known_errors": ["Against 15 barriers of small molecules on Ru, Rh, Ir and NiAl, derived from measurements (three are those of functionals that match molecular beams, one of them RPBE), the mean absolute error was 0.41 eV (46% of the mean size) in rev-vdW-DF2, 0.50 (55%) in r²SCAN+rVV10, 0.35 (39%) in optB88-vdW and 0.16 (18%) in RPBE. On average rev-vdW-DF2 put the 7 from the gas 0.56 eV (77%) too low, the 5 splittings on the surface 0.29 eV (31%) too low and the 3 recombinations 0.28 eV (22%) too high. In rev-vdW-DF2, 29 differences between them of over 0.2 eV (0.87 on average) were 58% off, and 86% had the right sign. So rev-vdW-DF2 missed our pass mark (0.2 eV and 25%, with differences under 50% off and 85% right in sign). RPBE met it. Trends between faces are barely tested. No measured case had a halogen, a precursor or a large ligand, or was on Mo or a silicide.", "In all 26 whole reactions that were checked against tabulated enthalpies (of metal halides, carbonyls and RuO₄), all four methods put the way from the gaseous precursor to the film too far uphill, by a mean 1.6 to 1.9 eV a molecule (47% to 57% of the mean size). Their spread doesn't show this error, and how it's shared among the steps is unknown.", "That check is of clean faces. Among spectators only two values were checked, water's binding among O on Ru and CO's barrier to burning among O on Rh (with 0.44 of a layer, against the measured 0.5), and the mean absolute error was 0.18 eV (20% of the mean size) in rev-vdW-DF2, 0.33 (37%) in r²SCAN+rVV10, 0.18 (21%) in optB88-vdW and 0.27 (30%) in RPBE. These are too few for a pass.", "A lower arrangement may exist. A fragment that is no step's reactant has seldom had such a start.", "Of 161 random states and tops on covered faces, a search twice as long from another seed found one lower by over 0.1 eV for 29 (18%), by 1.12 eV at most, and only a higher one for 25. It found one for 1 of the 2 that had none.", "In 14 random cases with no spin in the narrower cells, VASP's r²SCAN+rVV10 gave the saddles' heights over their two ends within 0.008 eV of this program's on average (1.0% of their mean size), and 0.04 eV at worst."], "outcome": "The top is a saddle that was converged on DFT's forces, with a negative curvature along its mode. DFT relaxations from its two sides gave the structures before and after it. Those could stop at 0.05 eV/Å, so either may be a shelf and no true minimum.", "top_above_the_reactants_eV": {"covered": {"rev-vdW-DF2": 0.06, "r²SCAN+rVV10": 0.05, "optB88-vdW": 0.1, "RPBE": -0.12, "range": "0.22 eV, of values near zero (0.05 eV without RPBE)"}, "clean": {"rev-vdW-DF2": 0.11, "r²SCAN+rVV10": 0.06, "optB88-vdW": 0.23, "RPBE": 0.56}}, "top_above_the_free_molecule_eV": {"covered": {"rev-vdW-DF2": -2.51, "r²SCAN+rVV10": -2.92, "optB88-vdW": -2.62, "RPBE": -0.19, "range": "2.73 eV, 133% of their mean size (0.41 eV without RPBE)", "signs": "agree"}, "clean": {"rev-vdW-DF2": -5.42, "r²SCAN+rVV10": -6.06, "optB88-vdW": -5.31, "RPBE": -1.76}}, "rise_of_the_top_from_the_clean_face_eV": {"rev-vdW-DF2": 2.91, "r²SCAN+rVV10": 3.14, "optB88-vdW": 2.69, "RPBE": 1.57, "range": "1.57 eV, 61% of their mean size (0.45 eV without RPBE)", "signs": "agree"}, "rates": {"about": "By transition-state theory, at kT/h over the highest in free energy of the top and the two sides, with no tunnelling, diffusion or count of equivalent paths. Where two fragments meet, a constant is per site, and is to be multiplied by both coverages. The adsorbate's atoms vibrate harmonically on a rigid slab, with imaginary modes and those under 50 cm⁻¹ raised to that, which understates the entropy of what is loosely bound. They leave out the layer's own vibrations and the entropy of its arrangements. The products apart have no energy here, so no rise to them is counted.", "°C": [200, 300, 400], "forward": {"rev-vdW-DF2_zero_point_change_to_the_top_eV": -0.01, "rev-vdW-DF2_prefactor_over_the_top_at_300_°C_per_s": "8.8e+12", "log10_rate_constant_per_s": {"rev-vdW-DF2": [12.4, 12.5, 12.6], "r²SCAN+rVV10": [12.5, 12.6, 12.7], "optB88-vdW": [11.9, 12.1, 12.3], "RPBE": [13.0, 13.1, 13.1], "range": [1.1, 1.0, 0.8], "range_without_RPBE": [0.6, 0.5, 0.4]}}, "from_the_gas": {"about": "Of an ideal gas that is trapped at every collision, and then either leaves or takes this step, on 15 sites a nm².", "collisions_per_site_and_s_at_10_Pa": [4600.0, 4200.0, 3900.0], "log10_chance_per_collision": {"rev-vdW-DF2": [0.0, 0.0, 0.0], "r²SCAN+rVV10": [0.0, 0.0, 0.0], "optB88-vdW": [0.0, 0.0, 0.0], "RPBE": [-6.9, -6.9, -6.8], "range": [6.9, 6.9, 6.8], "range_without_RPBE": [0.0, 0.0, 0.0]}}}, "in_rev-vdW-DF2": {"apart": {"Mo((CH3)3CN)2Cl2*": "Mo to 3 Al; N to 2 Al; Cl to 1 Al (×2)"}, "along_the_path": {"before": {"eV_against_the_top_on_the_structures_mesh": -0.02, "parting_Mo1–Cl31_Å": 2.77, "bonded": "Mo to 4 Al; N to 1 Al; Cl to 1 Al (×2)"}, "top": {"eV_against_the_top_on_the_structures_mesh": 0.0, "parting_Mo1–Cl31_Å": 3.0, "bonded": "Mo to 4 Al; N to 1 Al; Cl to 1 Al; Cl to 2 Al"}, "after": {"eV_against_the_top_on_the_structures_mesh": -0.49, "parting_Mo1–Cl31_Å": 4.92, "bonded": "Mo to 4 Al; N to 1 Al; Cl to 1 Al (×2)"}}, "at_the_top": {"bonds_to_the_slab_Å": {"Mo1–Al(l)": [2.56, 2.84, 3.0, 3.04], "N15–Al(l)": [1.9], "Cl30–Al(l)": [2.35], "Cl31–Al(l)": [2.32, 2.84]}, "own_bonds_Å": {"C2–C6": 1.53, "C6–C7": 1.53, "C6–C11": 1.54, "Mo1–N15": 1.94, "C6–N15": 1.49, "C16–C20": 1.54, "C20–C21": 1.54, "C20–C25": 1.54, "Mo1–N29": 1.75, "C20–N29": 1.45, "Mo1–Cl30": 2.54}, "bader_charge_e": -2.52, "bader_charges_e": {"Mo1": 0.74, "C2": 0.02, "C6": 0.35, "C7": 0.0, "C11": 0.01, "N15": -1.4, "C16": 0.02, "C20": 0.38, "C21": 0.02, "C25": 0.03, "N29": -1.02, "Cl30": -0.77, "Cl31": -0.82}, "work_function_eV": {"the_layer_alone": 4.58, "with_it": 4.06}, "wavenumbers_cm-1": "32i 47 50 57 59 68 79 93 99 126 138 142 173 180 184 211 215 216 225 242 253 269 274 286 290 296 310 350 355 371 386 465 478 502 511 558 627 771 786 889 894 895 898 908 926 931 1001 1005 1008 1012 1119 1146 1180 1186 1188 1193 1203 1329 1335 1336 1339 1363 1369 1412 1414 1420 1422 1425 1429 1435 1437 1442 1444 1456 1461 2913 2930 2930 2933 2941 2943 2980 2990 2994 2998 3003 3009 3014 3017 3022 3023 3024 3028", "structure_Å": "Mo1 0.00 0.00 4.31; C2 3.23 -0.83 5.86; H3 3.99 -0.81 5.06; H4 2.83 0.18 5.98; H5 3.71 -1.14 6.80; C6 2.10 -1.81 5.49; C7 2.70 -3.21 5.29; H8 1.92 -3.93 4.99; H9 3.14 -3.56 6.24; H10 3.50 -3.21 4.54; C11 1.09 -1.91 6.66; H12 0.30 -2.63 6.42; H13 1.61 -2.25 7.57; H14 0.63 -0.94 6.87; N15 1.41 -1.33 4.26; C16 1.89 3.13 5.99; H17 1.82 3.56 4.99; H18 2.06 3.94 6.71; H19 2.76 2.45 6.01; C20 0.59 2.38 6.35; C21 -0.61 3.33 6.25; H22 -0.45 4.19 6.93; H23 -0.72 3.71 5.23; H24 -1.54 2.82 6.54; C25 0.69 1.81 7.78; H26 1.56 1.14 7.87; H27 0.80 2.63 8.50; H28 -0.22 1.24 8.03; N29 0.42 1.27 5.43; Cl30 -1.72 -1.86 4.44; Cl31 -2.71 1.27 4.33; Al(l) -1.24 -1.73 2.14; Al(l) 1.67 -1.59 2.39; Al(l) 1.04 1.15 2.26; Al(l) -1.69 1.02 2.26; Al(l) -4.59 0.75 2.27"}}, "notes": ["On the clean face, the Mo–Cl distance is already 3.14 Å in the minimum before the saddle, which is past what counts as a bond. ", "Where a top lies below the reactants or the products, the barrier is only the rise to the higher of those."], "doubts": ["Some of these results are doubtful; see the notes after them."], "notes_on_the_results": {"doubts": ["In rev-vdW-DF2 1 of 4 starts of Mo((CH3)3CN)2Cl2* didn't stay as they were. The lowest of those became Mo((CH3)3CN)2Cl* + Cl*, 0.16 eV below the given state, which may be short-lived.", "On PET-MAD 66 of 112 starts of Mo((CH3)3CN)2Cl2* broke up, so it may split as it lands. Its state is only the lowest that stayed whole.", "In rev-vdW-DF2 1 of 5 starts of Mo((CH3)3CN)2Cl2* on the clean face didn't stay as they were. The lowest of those became Mo((CH3)3CN)2Cl* + Cl*, 0.01 eV below the given state, which may be short-lived.", "On PET-MAD 58 of 112 starts of Mo((CH3)3CN)2Cl2* on the clean face broke up, so it may split as it lands. Its state is only the lowest that stayed whole."]}, "run_times": ["a search for a fragment's layers with the learned potential PET-MAD (129 atoms): 884 s on 16 vCPUs (AMD EPYC).", "anneals by molecular dynamics, and relaxations with a learned potential, and not DFT (125 atoms): 42 s on one shared H100.", "relaxations with a learned potential, and not DFT (125 atoms): 1 s on one shared H100.", "rev-vdW-DF2 relaxation of a slab in our DFT code (125 atoms): 83 s on 16 vCPUs (AMD EPYC).", "rev-vdW-DF2 single point on a slab in our DFT code, with a search for lower electronic states, 2 runs (125 atoms): 59 to 883 s each on 16 vCPUs (AMD EPYC, Intel Xeon).", "a search for a fragment's poses with the learned potential PET-MAD (156 atoms): 2,938 s on 16 vCPUs (AMD EPYC).", "a search for a step's saddles with the learned potential PET-MAD (156 atoms): 1,233 s on 16 vCPUs (AMD EPYC).", "rev-vdW-DF2 search for a saddle and its ends in our DFT code, with the learned potential PET-MAD choosing the steps (156 atoms): 3,148 s on 16 vCPUs (AMD EPYC).", "a run of our DFT code that needed more memory, 2 runs (125 to 156 atoms): 237 to 288 s each on 16 vCPUs (AMD EPYC).", "rev-vdW-DF2 single point on a slab in our DFT code, with a search for lower electronic states, 2 runs (125 to 156 atoms): 355 to 361 s each on 32 vCPUs (AMD EPYC).", "r²SCAN+rVV10 single point on a slab in our DFT code, with a search for lower electronic states, 2 runs (125 to 156 atoms): 378 to 500 s each on 16 vCPUs (AMD EPYC).", "optB88-vdW single point on a slab in our DFT code, with a search for lower electronic states, 2 runs (125 to 156 atoms): 127 to 161 s each on 16 vCPUs (AMD EPYC).", "RPBE single point on a slab in our DFT code, with a search for lower electronic states, 2 runs (125 to 156 atoms): 136 to 243 s each on 16 vCPUs (Intel Xeon).", "rev-vdW-DF2 force constants of an adsorbate by finite differences in our DFT code, 6 runs (156 atoms): 1,225 to 3,049 s each on 16 vCPUs (AMD EPYC, Intel Xeon)."]}